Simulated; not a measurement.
{"formula": "YAg2F6", "space_group": "Immm", "property": "optical response and colour of a metal", "method": {"name": "r²SCAN", "program": "dft", "known_error": "In our tests on 21 metals, its reflectance near 633 nm missed the measured one by 4 percentage points in the median, but by 19 to 28 in copper, TiN and AuAl₂, and in an earlier test by 38 in VN."}, "notes": ["The spectrum is that of independent particles, without local fields or spin–orbit coupling. The free electrons' damping isn't calculated, but taken as 0.1 eV. The transitions between bands are smeared by 0.1 eV, and their lifetimes, which would smooth peaks and dips, are left out.", "A reflectance is a flat surface's at normal incidence, and the colour is that of its mirror reflection in daylight. They and ε are means over polarisations. The film is free-standing and has that mean ε, and the sunlight is AM1.5G. The sphere is far smaller than the wavelength, and a value for a range is a mean over photon energy. The dip is the lowest clear local minimum from 390 to 750 nm, and its place is only rough.", "r²SCAN puts the filled d bands of Ag too high, so any transitions from them begin too low, in a true metal by some tenths of an eV. These are the figures of the magnetic order that is given, and can change much with that order. The plasma energy and colour can be far off if the moments are false.", "The remaining notes are on the crystal's structure and ground state.", "Without a U, r²SCAN can turn an insulating oxide or halide with moments into a metal.", "r²SCAN can give a metal moments that are too large, or that the real one lacks, and can choose the wrong order."], "caution": "Some of these results are doubtful; see the notes after them.", "values": {"unscreened_plasma_energy_of_free_electrons_eV": null, "polarisation_of_plasmon_and_onset": "none, as they are those of the mean ε", "lowest_plasmon_eV": null, "interband_onset_eV": 0.47, "reflectance_percent": {"450 nm": 10, "550 nm": 6, "633 nm": 5, "650 nm": 4}, "permittivity_at_633_nm": {"ε1": 2.4, "ε2": 0.11}, "dip_in_reflectance": {"wavelength_nm": 670, "reflectance_percent": 4}, "interband_ε2": {"0.5 eV": 1.1, "0.75 eV": 0.76, "1 eV": 0.38, "1.25 eV": 0.28, "1.5 eV": 0.28, "2 eV": 0.06, "3 eV": 1.0, "5 eV": 0.25}, "colour_CIELAB": {"L*": 30, "a*": -1, "b*": -11, "C*": 11}, "sunlight_absorbed_by_an_opaque_piece_percent": 89, "daylight_through_a_10_nm_film_percent": 98, "width_of_hyperbolic_range_eV": 0.76, "absorption_of_a_small_sphere_in_water_um2_per_um3": {"400 to 700 nm": 2.3, "700 to 1350 nm": 3.9}, "mean_interband_ε2_from_800_to_2500_nm": 0.53}, "structure": {"cell": {"a": 3.736, "b": 5.462, "c": 12.158}, "sites": [["Ag", "4i", 0, 0, 0.3307], ["Y", "2a", 0, 0, 0], ["F", "4h", 0, 0.2712, 0.5], ["F", "8l", 0, 0.2491, 0.1539]], "relaxed_in": "r²SCAN", "starting_structure": "a calculated one from the Alexandria database"}, "ground_state": {"method": "r²SCAN", "program": "dft", "energy_above_hull_meV_per_atom": 47, "magnetic_order": "ferromagnetic", "kind_of_order_is_decided_in_this_method": false}, "notes_on_the_results": {"notes": ["In this method it is a semimetal, whose few free carriers depend on how the Fermi level is smeared. Their plasma energy comes out about 1.2 eV (2.1 along a, 0.4 along b and 0.2 along c), which is too rough to count as a value, and the plasmon gets none either.", "Up to 8 eV, the mean ε₂ of the transitions between bands has local peaks of 1.1 at 0.6 eV and 1.8 at 3.3 eV. It first reaches 1 at 0.47 eV.", "At 633 nm, depending on the polarisation, it reflects 3% along a, 6% along b and 5% along c, a contrast of 3 points.", "Between 0.5 and 5 eV, a small sphere of it in water absorbs with its most prominent peak at 0.88 eV, where its cross-section for each volume is 23 μm² per μm³ and ε is −3.3 + 1.4i for the polarisation that absorbs most. The sphere's plasmon needs ε₁ near −3.5 and a small ε₂.", "From 0.3 eV, the lowest energy that is looked at, to 1.06 eV the crystal is hyperbolic: ε₁ is negative for one polarisation and positive for another, and in both larger in size than ε₂. The loss matters least at 0.36 eV, where ε is −27 + 9.5i along a, 1.8 + 0.56i along b and 2.5 + 0.16i along c. Its upper end is set by the negative ε₁, and just beyond it ε is −0.91 + 0.92i along a.", "The remaining notes are on the crystal's structure and ground state.", "The magnetic order is undecided, since the lowest states are too close to rank with confidence."]}, "run_times": {"this_property": ["r²SCAN single point with independent-particle optics (9 atoms, 768 k-points, 384-point k-mesh for the optics, 90 bands, k·p interpolation between the k-points, spin-polarised): 41 s on 16 vCPUs (AMD EPYC)."]}}